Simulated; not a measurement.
{"formula": "MgS", "space_group": "R3m", "property": "effective masses", "method": {"name": "r²SCAN without spin–orbit coupling or phonons, as the bare bands' conductivity masses, averaged over each edge's carriers at 300 K", "program": "The DFT code and BoltzTraP2 26.3.1", "known_error": "In our tests against HSE06 with spin–orbit coupling, r²SCAN's mean masses were 8% off for the electrons of 12 semiconductors and 13% off for the holes of nine, which were mostly too light."}, "notes": ["A carrier's mass is the harmonic mean over directions.", "The distance to the next band is the least at one k-point, among the states within 0.1 eV of the edge.", "The remaining notes are on the crystal's structure and ground state.", "The gap in r²SCAN is typically 20 to 30% too narrow, by our tests."], "values": {"electron_mass_mₑ": 0.29, "electron_masses_by_direction_mₑ": {"in the ab plane": 0.29, "along c": 0.28}, "electron_density_of_states_mass_mₑ": 0.28, "effective_density_of_conduction_states_at_300_K_per_cm3": 3.7e+18, "conduction_bottom_at": "Γ", "distance_to_the_next_conduction_band_eV": 1.37, "hole_mass_mₑ": 1.6, "hole_masses_by_direction_mₑ": {"in the ab plane": 3.3, "along c": 0.8}, "hole_density_of_states_mass_mₑ": 2.3, "effective_density_of_valence_states_at_300_K_per_cm3": 8.6e+19, "valence_top_at": "Γ", "distance_to_the_next_valence_band_eV": 0.0}, "structure": {"cell": {"a": 4.019, "c": 29.198}, "sites": [["Mg", "3a", 0, 0, 0], ["Mg", "3a", 0, 0, 0.2217], ["Mg", "3a", 0, 0, 0.4442], ["S", "3a", 0, 0, 0.084], ["S", "3a", 0, 0, 0.306], ["S", "3a", 0, 0, 0.5282]], "relaxed_in": "r²SCAN", "starting_structure": "a calculated one from the Alexandria database"}, "ground_state": {"method": "r²SCAN", "program": "dft", "energy_above_hull_meV_per_atom": 26, "magnetic_order": "none"}, "notes_on_the_results": {"notes": ["The remaining notes are on the crystal's structure and ground state.", "The crystal lies 26 meV per atom above another structure of this formula, a measured one (COD 9008672) in space group Fm-3m."]}, "run_times": {"this_property": ["r²SCAN single point with band energies, 4 runs (6 atoms, 100 k-points): from 7 s (bands at 49 k-points) to 10 s (bands at 178 k-points) on 4 vCPUs (AMD EPYC), summing to 34 s.", "r²SCAN single point with band energies, 2 runs (6 atoms, 100 k-points, bands at 320 k-points): 6 to 8 s each on 16 vCPUs (AMD EPYC).", "BoltzTraP2, band interpolation and Boltzmann transport (6 atoms, 8 bands, 376 irreducible k-points): 28 s on 4 vCPUs (AMD EPYC).", "Together these used 7.9 vCPU-minutes."]}}